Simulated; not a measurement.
{"formula": "In3GaTe4", "space_group": "I-42m", "property": "optical response and colour of a metal", "method": {"name": "r²SCAN+rVV10", "program": "dft", "known_error": "In our tests on 21 metals, its reflectance near 633 nm missed the measured one by 4 percentage points in the median, but by 19 to 28 in copper, TiN and AuAl₂, and in an earlier test by 38 in VN."}, "notes": ["The spectrum is that of independent particles, without local fields or spin–orbit coupling. The free electrons' damping isn't calculated, but taken as 0.1 eV. The transitions between bands are smeared by 0.1 eV, and their lifetimes, which would smooth peaks and dips, are left out.", "A reflectance is a flat surface's at normal incidence, and the colour is that of its mirror reflection in daylight. They and ε are means over polarisations. The film is free-standing and has that mean ε, and the sunlight is AM1.5G. The sphere is far smaller than the wavelength, and a value for a range is a mean over photon energy."], "caution": "Some of these results are doubtful; see the notes after them.", "structure": {"cell": {"a": 8.437, "c": 6.965}, "sites": [["In", "2a", 0, 0, 0], ["In", "4c", 0, 0.5, 0], ["Ga", "2b", 0, 0, 0.5], ["Te", "8i", 0.1767, 0.1767, 0.2673]], "relaxed_in": "r²SCAN+rVV10", "starting_structure": "a calculated one from the Materials Project"}, "values": {"unscreened_plasma_energy_of_free_electrons_eV": null, "polarisation_of_plasmon_and_onset": "none, as they are those of the mean ε", "lowest_plasmon_eV": null, "interband_onset_eV": 1.0, "reflectance_percent": {"450 nm": 52, "550 nm": 46, "633 nm": 43, "650 nm": 42}, "permittivity_at_633_nm": {"ε1": 21, "ε2": 6.9}, "interband_ε2": {"0.5 eV": 0.05, "0.75 eV": 0.13, "1 eV": 0.99, "1.25 eV": 2.2, "1.5 eV": 4.2, "2 eV": 7.7, "3 eV": 23, "5 eV": 8.8}, "colour_CIELAB": {"L*": 73, "a*": -1, "b*": -6, "C*": 6}, "sunlight_absorbed_by_an_opaque_piece_percent": 58, "daylight_through_a_10_nm_film_percent": 26, "width_of_hyperbolic_range_eV": 0.0, "absorption_of_a_small_sphere_in_water_um2_per_um3": {"400 to 700 nm": 6.0, "700 to 1350 nm": 0.99}, "mean_interband_ε2_from_800_to_2500_nm": 1.5}, "ground_state": {"method": "r²SCAN+rVV10", "program": "dft", "energy_above_hull_meV_per_atom": 76, "magnetic_order": "none"}, "notes_on_the_results": {"notes": ["In this method it is a semimetal, whose few free carriers depend on how the Fermi level is smeared. Their plasma energy comes out about 0.4 eV (0.4 across c and 0.3 along c), which is too rough to count as a value, and the plasmon gets none either.", "Up to 8 eV, the mean ε₂ of the transitions between bands has a local peak of 24 at 2.8 eV. It first reaches 1 at 1.00 eV.", "At 633 nm, depending on the polarisation, it reflects 41% across c and 46% along c, a contrast of 5 points.", "The absorption of a small sphere of it in water has no strong, clear peak between 0.5 and 5 eV, but rises to 60 μm² per μm³ by 5 eV. The sphere's plasmon needs ε₁ near −3.5 and a small ε₂.", "From 3.47 eV to 3.90 eV, ε₁ is negative for one polarisation and positive for another. But to count as hyperbolic it has to be larger in size than ε₂ in both, and no such range is 0.05 eV wide. Within that stretch it comes nearest at 3.64 eV, where ε is 2.9 + 17i across c and −4.4 + 24i along c.", "The remaining notes are on the crystal's structure and ground state.", "The ground state's bands, in r²SCAN+rVV10, touch or overlap only slightly, and that functional can close a real gap."]}, "run_times": {"this_property": ["r²SCAN+rVV10 single point with independent-particle optics (8 atoms, 256 k-points, 67 empty bands): 43 min on 4 vCPUs (AMD EPYC)."]}}